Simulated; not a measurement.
{"formula": "RbSb4F13", "space_group": "I4/m", "property": "relaxed structure and formation energy", "method": {"name": "r²SCAN+rVV10", "program": "dft", "known_error": "On crystals of molecules or chains in our tests, it missed measured formation enthalpies by 0.07 eV per atom and volumes by 3% on average; but in 131 F-rich crystals, r²SCAN+rVV10, mostly without a U, made every volume smaller than the measured one, by 6% on average. Its competing phases and elements may have used one too. Put on one zero, their energies agreed within 0.13 meV per atom in nine of ten, but about one magnetic run in fifty ended in another state."}, "notes": ["A learned potential took the relaxation's first steps, and DFT finished it. No distortion of lower symmetry was looked for, except any that an order of spins or orbitals brings, so the crystal may be unstable against one.", "The values with spin–orbit coupling rest on a further run, with no atom moved. All the others leave it out.", "The hull is built from a list of measured and predicted phases of these elements, in the same method. Most of those were relaxed by a learned potential and then loosely by DFT, which in a few left the potential's cell as it was.", "A label such as F1 counts that element's sites, in the structure's order.", "The formation energy is relative to bcc Rb, rhombohedral Sb and F₂ molecules.", "The gap of a halide in r²SCAN+rVV10 is typically 25 to 35% too narrow, by our tests."], "caution": "Some of these results are doubtful; see the notes after them.", "structure": {"cell": {"a": 9.95, "c": 5.753}, "sites": [["Rb", "2a", 0, 0, 0], ["Sb", "8h", 0.2233, 0.4976, 0], ["F", "2b", 0, 0, 0.5], ["F", "8h", 0.0654, 0.6178, 0], ["F", "16i", 0.1151, 0.2087, 0.2596]], "relaxed_in": "r²SCAN+rVV10", "before_relaxation": {"source": "a calculated one from the Materials Cloud three-dimensional crystals database, as copied in the data set Massive Atomic Diversity", "space_group": "I4/m", "cell": {"a": 9.901, "c": 6.01}, "sites": [["Rb", "2a", 0, 0, 0], ["Sb", "8h", 0.2264, 0.4956, 0], ["F", "2b", 0, 0, 0.5], ["F", "8h", 0.0668, 0.6175, 0], ["F", "16i", 0.1146, 0.2052, 0.2657]]}}, "values": {"formation_energy_eV_per_atom": -2.55, "energy_above_hull_meV_per_atom": 71, "cohesive_energy_eV_per_atom": 3.86, "band_gap_eV": 5.18, "gap_is_direct": false, "least_direct_gap_eV": 5.27, "density_g_per_cm3": 4.78, "volume_Å3_per_atom": 15.82, "magnetic_order": "none", "formation_energy_with_spin_orbit_eV_per_atom": -2.54, "band_gap_with_spin_orbit_eV": 5.14, "least_direct_gap_with_spin_orbit_eV": 5.23, "dimensions_of_bonding": 1, "is_polar": false, "nearest_neighbours_Å": {"Sb–F": 1.93, "F–F": 2.75, "Rb–F": 2.8}, "neighbours": {"Rb": "10 F (8 at 2.80 and 2 at 2.88 Å)", "Sb": "4 F (2 at 1.93, 1 at 1.97 and 1 at 2.75 Å) [SbF₃ trigonal pyramid; 2 more F at 2.95 Å]", "F1": "8 F at 2.75 Å, 4 Sb at 2.75 Å and 2 Rb at 2.88 Å", "F2": "1 Sb at 1.97 Å", "F3": "1 Sb at 1.93 Å and 1 Rb at 2.80 Å"}, "shortest_distances_of_other_pairs_Å": {"Sb–Sb": 3.89, "Rb–Sb": 3.98}, "lowest_mixture_of_other_formulas": [{"formula": "RbSb2F7", "space_group": "P2_1/c", "share_of_atoms": 0.556, "formation_energy_eV_per_atom": -2.686, "structure_is_from": "the Materials Project"}, {"formula": "SbF3", "space_group": "Ama2", "share_of_atoms": 0.444, "formation_energy_eV_per_atom": -2.51, "structure_is_from": "the Materials Project"}], "energy_above_that_mixture_meV_per_atom": 58}, "measured": ["Measured: volume 16.92 Å³/atom (diffraction)."], "notes_on_the_results": {"notes": ["Through its 4 F, Sb shares corners with 3 Sb (Sb–F–Sb 90 to 180°). That count leaves out Rb.", "The strongest bonds, judged by their lengths, form chains, and the shortest contact between those is F–F at 2.68 Å.", "The crystal lies 71 meV per atom above another structure of this formula, one built by analogy with a form of KSb₄F₁₃, in space group I-4. That structure has a formation energy of −2.621 eV per atom and 15.9 Å³ per atom, and is listed with 18 atoms in its primitive cell. On its own mesh of k-points, that structure's gap is 5.2 eV in r²SCAN+rVV10.", "No moments survive from a start with parallel spins.", "The band gap is indirect, from the zone-boundary point k = (0.5, 0.5, 0.5) to a point near k = (0, 0, 0.48). The least direct gap lies at a point near k = (0.09, 0.08, 0.49). Here k is in the reciprocal axes of the conventional cell."]}, "run_times": {"relaxation_and_ground_state": ["r²SCAN+rVV10 single point, 2 runs (18 atoms): 7 s (24 k-points) and 16 s (32 k-points, spin-polarised) on 4 vCPUs (Intel Xeon).", "r²SCAN+rVV10 relaxation (18 atoms, 32 k-points, 8 steps): 11 s on 4 vCPUs (AMD EPYC 9R45).", "r²SCAN+rVV10 relaxation (18 atoms, 160 k-points, 2 steps): 3 s on one H100 GPU.", "r²SCAN+rVV10 single point with band energies, 3 runs (18 atoms, 32 k-points): from 14 s (bands at 25 k-points) to 34 s (bands at 46 k-points) on 4 vCPUs (Intel Xeon), summing to 66 s.", "r²SCAN+rVV10+SOC single point with band energies (18 atoms, 24 k-points, bands at 12 k-points): 3 s on one H100 GPU.", "Together these used 6.7 vCPU-minutes and 6 s of an H100."]}}